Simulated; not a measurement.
{"formula": "La2PS", "space_group": "P4/mmm", "property": "surface energy and work function", "of": {"face": "(1 0 0)", "termination": "half a plane of LaP, with LaS at 2.11 Å beneath it as cut"}, "method": {"name": "r²SCAN+rVV10 on a slab", "program": "dft", "known_error": "In our r²SCAN tests, work functions were 0.2 eV too low on average and up to 0.7 (37 faces of 16 crystals), and five elements' mean surface energies within 21% of measurement; compounds' are untested."}, "notes": ["The surface stress is rough: in our test on one face of a metal, it went from 0.8 to 1.9 N/m with the mesh and the thickness.", "The cut leaves half of one plane on each side, and a face that ends in a whole plane can have very different values.", "The cut breaks 8.0 La–P (2.98 Å) and 8.0 La–S (2.98 Å) bonds per nm², for the two new faces together.", "The slab is bare and stoichiometric. A learned potential (PET-OMat) chose its cut and starting positions, from which r²SCAN+rVV10 relaxed it. A reconstruction may have been missed, and no other thickness was tried."], "structure": {"cell": {"a": 4.214, "c": 5.945}, "sites": [["La", "1a", 0, 0, 0], ["La", "1d", 0.5, 0.5, 0.5], ["P", "1b", 0, 0, 0.5], ["S", "1c", 0.5, 0.5, 0]], "relaxed_in": "r²SCAN+rVV10", "starting_structure": "a calculated one from the Alexandria database", "slab": {"atoms": 32, "thickness_A": 16.9, "surface_cell": {"a": 5.95, "b": 8.43, "gamma": 90.0}}}, "values": {"surface_energy_J_per_m2": 1.2, "work_function_eV": 2.68, "tensile_surface_stress_averaged_over_directions_N_per_m": 0.7, "outer_atoms_move_out_from_slab_middle_A": {"La": -0.24, "P": -0.07}}, "ground_state": {"method": "r²SCAN+rVV10", "program": "dft", "energy_above_hull_meV_per_atom": 1, "magnetic_order": "none"}, "notes_on_the_results": {"notes": ["Another cut of this face gives 1.21 J/m²."]}, "run_times": {"this_property": ["The learned potential PET-OMat, first guess at the structure, which DFT may not use (4 atoms): 8 s on 4 vCPUs (AMD EPYC).", "The learned potential PET-OMat, screening and relaxations of candidate slabs, 3 runs (at most 112 atoms): from 29 s (1 face) to 94 s (13 faces) on 16 vCPUs (AMD EPYC), summing to 2.6 min.", "r²SCAN+rVV10 relaxation in a fixed cell, 4 runs (cell with vacuum, 5 steps): from 11 s (12 atoms, 81 k-points) to 41 s (32 atoms, 35 k-points) on 16 vCPUs, summing to 1.8 min.", "r²SCAN+rVV10 single point, 5 runs: from 9 s (8 atoms, 1,120 k-points) to 66 s (32 atoms, 70 k-points, cell with vacuum) on 16 vCPUs, summing to 2.3 min.", "r²SCAN+rVV10 single point, 2 runs (4 atoms): 15 s (1,859 k-points) and 1.7 min (2,200 k-points) on 4 vCPUs (Intel Xeon).", "Together these used 1.9 vCPU-hours.", "These runs were for 4 cuts of its faces together."]}}